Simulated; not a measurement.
{"formula": "Y3Al5O12", "space_group": "Ia-3d", "property": "the electronic and static permittivities, Born charges and optical vibrations at Γ", "method": {"name": "the dielectric response, starting from the crystal as relaxed in PBE", "program": "our DFT code", "run_in": "PBE", "as_run": ["Our DFT code calculated the response to a field and the vibrations at Γ by perturbation theory in PBE, for the relaxed crystal."], "by_quantity": ["birefringence: PBE, of the electrons alone, at long wavelengths; in size", "refractive index: PBE, of the electrons alone, at long wavelengths"], "in_general": "Perturbation theory gives the electronic permittivity and, except in most magnets, the Born charges. Where it can't take the ground state's functional, another stands in. Harmonic vibrations give the ions' part. Against measurements, r²SCAN's electronic permittivity was typically 5% off (HSE06's 2%), at worst 31% high or 66% low, and the top frequency 3%. Across 120 crystals, r²SCAN's static permittivity was typically 4% off below 20, and 21% above. Our DFT code gives the electrons' response and force constants. A repeat uses VASP. Our own scripts take slopes where runs give only forces or Berry phases, impose symmetry and sum rules, find the modes, and apply Gonze and Lee's formulas."}, "notes": ["Our DFT code calculated the response to a field and the vibrations at Γ by perturbation theory in PBE, for the relaxed crystal."], "values": {"electronic_permittivity": 3.63, "static_permittivity": 12.5, "refractive_index": 1.906, "birefringence": 0, "lowest_optical_vibration_at_Γ_in_cm⁻¹": 111, "highest_vibration_at_Γ_without_the_longitudinal_shift_in_cm⁻¹": 830, "highest_vibration_at_Γ_with_the_longitudinal_shift_in_cm⁻¹": 830}, "structure": {"cell": {"a": 12.109}, "sites": [["Y", "24c", 0.125, 0, 0.25], ["Al", "16a", 0, 0, 0], ["Al", "24d", 0.375, 0, 0.25], ["O", "96h", 0.0302, 0.0504, 0.6492]], "relaxed_in": "PBE", "starting_structure": "a measured one from the Crystallography Open Database"}, "notes_on_the_results": {"notes": ["Electronic permittivity ε∞, with the ions held: 3.63. Well below the gap and above the vibrations, the mean gives a refractive index of 1.906.", "Born charges in e, as means over directions: Y +3.68, Al1 +3.04 (principal values +2.86, +2.86 and +3.40), Al2 +2.68 (principal values +2.50, +2.50 and +3.05), O −2.10 (principal values −2.28, −2.09 and −1.92).", "Static permittivity, with the ions free and the cell held: 12.5. Of the 8.84 that the ions add to the mean, 2.21 comes from the vibration at 148 cm⁻¹ (kinetic energy 57% Y, 23% O and 20% Al), 1.21 from that at 431 cm⁻¹ (74% Al and 23% O) and 1.01 from that at 411 cm⁻¹ (63% O and 36% Al). The lowest vibration that adds 0.1 or more is at 111 cm⁻¹ (83% Y), and adds 0.16. The polar vibrations' mean frequency, weighted by what each adds and taken over inverse squares, is 228 cm⁻¹.", "Optical vibrations at Γ, without the longitudinal shift, run from 111 to 830 cm⁻¹, and number 237. The lowest one's kinetic energy is 83% Y, and the highest one's 59% O and 41% Al. With the field that a long polar wave brings, the polar vibrations reach 818 cm⁻¹ at most, so the highest frequency is still the 830 of one that isn't polar."]}, "run_times": {"this_calculation": ["Our DFT code, PBE DFPT Γ-point phonons, permittivity and Born charges with their ground state (80 atoms, 3×3×3 k-mesh): 15 min on 16 vCPUs (AMD EPYC)."]}}